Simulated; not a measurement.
{"property": "capture of carriers at a defect's level", "host": "β-Si₃N₄", "formula": "Si3N4", "space_group": "P6_3/m", "defect": "P on a site of Si next to Ti on a site of Si", "symbol": "P_Si–Ti_Si", "level": "(0/-1)", "method": "Every value is calculated by DFT, and not measured, in our plane-wave PAW DFT code. Each is under its method's name: the screened hybrid HSE06; DD-r²SCAN, which is r²SCAN with a share of 1/ε∞ = 0.248 of unscreened exact exchange; the middle-range hybrid HISS; or plain r²SCAN, whose gap is too narrow. The cell has 168 sites, on r²SCAN's lattice, with one mean-value k-point and smooth cutoffs centred on 480 eV (HSE06 and HISS) and 510 eV (DD-r²SCAN and r²SCAN). Each charge's start came from a search of many sites, shapes and spins in r²SCAN and HSE06, on an earlier build. HSE06 relaxed those starts. To find two states that a downhill path joins, one charge's structure is then given the other charge and relaxed. Each method relaxed both states at those spins, and followed each along the line through the minima, with closed shells kept unpolarised. Lower electronic states were searched for at both minima's structures, and not at the other points. The points take a looser SCF tolerance than the default, which moved a test's energy by under 0.2 meV. Where the carrier leaves its orbital on the defect, the difference of the two curves is extended as a straight line. Levels have Kumagai and Oba's correction (Phys. Rev. B 89, 195205), and count from that method's own band edges. The ions beyond the cell are added, as a second vibration that a point charge displaces, to the relaxation energies, Huang–Rhys factors, light, barriers and cross-sections. Cross-sections follow Alkauskas, Yan and Van de Walle (Phys. Rev. B 90, 075202), on each method's anharmonic curves. All take HSE06's electron–phonon coupling with the bands within 26 meV of the edge, uncorrected for the cell's charge, and a point charge's Sommerfeld factor at HSE06's harmonic mean mass. That analysis is by our own code. There is no spin–orbit coupling, dispersion term, vibrational entropy or narrowing of the gap by vibrations.", "lab_check": {"result": "This kind missed most of the marks that were set before it was compared with measurements. Only its levels passed. The figures are HSE06's, mostly for Si, Ge and GaN, and no gate oxide or silicon nitride was checked.", "levels": "Passed in HSE06 and DD-r²SCAN, and missed in the other two. 55 of 57 were found, and missed by 0.13 eV on average (10% of the gap), and by up to 0.67. DD-r²SCAN's missed by 0.13, HISS's by 0.18 and r²SCAN's by 0.28. Differences within a host missed by 0.14 eV, which is 90% of their mean size, though those over 0.2 eV had the right sign in 93% of pairs. The only three in oxides (Ga₂O₃ and ZnO) were all about 0.4 eV too shallow (34 to 71% of their depth). HSE06's gaps of GaN and AlN are 8% too narrow, and the other hybrids' 5 to 16% too wide. Oxides' gaps may be further off.", "relaxation_energies": "Missed. 20 were too large by 0.17 eV on average (53% of the measured mean), as an offset and not a factor, and the other hybrids' were larger still. In GaN about 0.07 eV of that comes from how the measured ones are defined. Changes within a host were good to 28%, and those over 0.1 eV had the right sign in 96% of pairs. Ten phonon energies were 37% too low, largely as they leave out the ions beyond the cell.", "light": "Missed. All 16 energies were too low, by 0.45 eV on average (17%; DD-r²SCAN's missed by 12% and HISS's by 11%) and by up to 1.3 in ZnO, though changes over 0.2 eV within a host all had the right sign. Ten widths in GaN were within 11% on average, but their order was unreliable.", "cross_sections": "Missed badly. 30 of 44 got a value. The 16 that release under three times their relaxation energy were off by a median factor of 10, and by up to 10⁵. The other 14 were off by a median factor of about 6,000, and by up to 10¹⁰ or more, nearly all too low, as were all 7 at attractive centres.", "barriers": "Missed. The cross-sections' own had a value for only 11, which missed by 0.02 eV on average, or as much as their size. Of the 16 classical barriers on the curves, 8 were under 0.1 eV, and the rest were 0.12 to 2.3 eV. So a high barrier or a small cross-section here doesn't show that the real capture is slow."}, "known_error": "A random sample, of 69 levels of 25 defects, was repeated in HSE06 in a cell about twice as large, at one k-point. In gaps over 2 eV the levels moved by 0.3% of the gap on average, the relaxation energies by 1.5% of their mean and the barriers by 5% of theirs. In narrower gaps those were 1.3%, 7% and 27%, the last mostly in a few cases. Cross-sections typically moved under twofold, but at worst by over 10⁵ (in Ge). By the later, fuller set of those repeats, about one in nine distances between the minima, and one in seven Huang–Rhys factors, moved by 10% or more. Searching 26 crossings in all coordinates changed their barriers by about 20% of their mean, and lowered 5 by over 0.1 eV. In a small cell, VASP's HSE06 repeated 172 sums of the two relaxation energies to 0.3% of their mean in the wider gaps, and to 0.5% in the narrower. In one more it ended in another electronic state, and was 55% higher. A barrier that rests on an extended curve is rough. Searching 61 defects again, with three times the random moves, found a lower state at 7 of their 183 stable charges (4%).", "definitions": "Q is the mass-weighted distance along the straight line from the higher charge's minimum (x = 0) to the lower's (x = 1). A charge's relaxation energy is its energy at the other's structure above its own minimum. Its phonon energy is from the cell's curvature along Q about that minimum, and its Huang–Rhys factor counts the phonons in its relaxation. A barrier on the curves is the least classical energy at which the two states meet, with the carrier at its band's edge. Tunnelling or a crossing off the line can make a real activation energy far lower, and a repulsive centre's field adds to it. Marcus's is (released − λ)²/4λ, for the mean relaxation energy λ, where the two are within twofold. A capture is inverted if it releases more than the final charge's relaxation energy. Light's energies are vertical ones, between the level and that band's edge. They're given where they lie in the gap and both charges keep the carrier on the defect, and don't show that it glows. A width is at half height, for a Gaussian. It takes one vibration along the line for all those in the cell, and so is narrower than they would give wherever soft and stiff ones both take part. A cross-section is for direct capture by many phonons alone, into one final structure, and is the coefficient over √(3kT/m), with the density-of-states mass. It leaves out capture through excited or hydrogen-like states, other vibrations, Auger capture and light, so a real one can be far larger. The carrier is taken to be in its band, though many oxides trap holes by themselves. A host's atom between the sites, with an empty site beside it, has sometimes just swung aside by about 1 Å, with its bonds whole. A small v is a vacancy.", "notes_with_values_in_HSE06_unless_they_name_another_method": ["Some of these results are doubtful; see the notes after them."], "band_gap_eV": {"HSE06": 5.77, "DD-r²SCAN": 6.95, "HISS": 6.62, "r²SCAN": 4.99}, "level_above_valence_band_eV": {"HSE06": 4.51, "DD-r²SCAN": 5.29, "HISS": 5.5, "r²SCAN": 3.61}, "distance_between_the_minima_u½Å": {"HSE06": 3.42, "DD-r²SCAN": 3.52, "HISS": 3.42, "r²SCAN": 3.34}, "longest_move_of_an_atom_Å": {"HSE06": 0.41, "DD-r²SCAN": 0.43, "HISS": 0.38, "r²SCAN": 0.45}, "part_of_each_relaxation_energy_from_ions_beyond_the_cell_eV": 0.21, "states": [{"charge": 0, "net_spin_μB": 1, "structure_in_HSE06": "One Ti lies on a 4-fold site of Si, with 4 N at 1.91 to 1.99 Å. Those two atoms are 3.05 Å apart.", "relaxation_energy_eV": {"HSE06": 2.36, "DD-r²SCAN": 2.62, "HISS": 2.68, "r²SCAN": 2.16}, "phonon_energy_meV": {"HSE06": 51, "DD-r²SCAN": 54, "HISS": 51, "r²SCAN": 52}, "Huang_Rhys_factor": {"HSE06": 44.0, "DD-r²SCAN": 46.0, "HISS": 50.0, "r²SCAN": 39.0}}, {"charge": -1, "net_spin_μB": 0, "structure_in_HSE06": "One P lies 0.36 Å from a 4-fold site of Si, with 4 N at 1.60 to 1.99 Å and 1 Ti at 2.50 Å. One Ti lies 0.33 Å from a 4-fold site of Si, with 4 N at 1.90 to 2.02 Å and 1 P at 2.50 Å. Those two atoms are 2.50 Å apart.", "relaxation_energy_eV": {"HSE06": 1.4, "DD-r²SCAN": 1.45, "HISS": 1.15, "r²SCAN": 1.5}, "phonon_energy_meV": {"HSE06": 46, "DD-r²SCAN": 47, "HISS": 44, "r²SCAN": 47}, "Huang_Rhys_factor": {"HSE06": 28.0, "DD-r²SCAN": 28.0, "HISS": 23.0, "r²SCAN": 29.0}}], "electron_capture": {"reaction": "P_Si–Ti_Si(0) + e⁻ → P_Si–Ti_Si(-1)", "centre": "neutral", "energy_released_eV": {"HSE06": 1.26, "DD-r²SCAN": 1.66, "HISS": 1.13, "r²SCAN": 1.38}, "barrier_on_the_curves_eV": {"HSE06": 0.01, "DD-r²SCAN": 0.04, "HISS": 0.0, "r²SCAN": 0.01}, "Marcus's_barrier_eV": {"HSE06": 0.05, "DD-r²SCAN": 0.02, "r²SCAN": 0.03}, "emitted_light_eV": {"DD-r²SCAN": 0.21}, "absorbed_light_that_frees_the_carrier_eV": {"HSE06": 3.62, "DD-r²SCAN": 4.28, "HISS": 3.8, "r²SCAN": 3.54}, "doubts_on_the_cross_section": "A value over 6.0e-14 cm² passes what s-wave scattering allows at 300 K, so it only shows that the capture is very fast.", "direct_multiphonon_cross_section_at_300_K_cm²": {"HSE06": 1.9e-13, "DD-r²SCAN": 1e-13, "HISS": 2.3e-13, "r²SCAN": 1.8e-13}, "its_range_among_the_hybrids_in_decades": 0.4, "in_HSE06": {"coupling_eV_per_u½Å": 0.085, "coupling_taken_at": "P_Si–Ti_Si(-1)", "Sommerfeld_factor_at_300_K": 1.0, "coefficient_at_300_K_cm³_per_s": 2.6e-06, "cross_section_cm²": {"150 K": 2.7e-13, "450 K": 1.4e-13}, "its_activation_energy_near_300_K_eV": -0.02}}, "hole_capture": {"reaction": "P_Si–Ti_Si(-1) + h⁺ → P_Si–Ti_Si(0)", "centre": "attractive", "energy_released_eV": {"HSE06": 4.51, "DD-r²SCAN": 5.29, "HISS": 5.5, "r²SCAN": 3.61}, "barrier_rests_on_an_extended_curve_in": "HSE06 and r²SCAN", "Marcus's_barrier_eV": {"HSE06": 0.91, "DD-r²SCAN": 1.3, "r²SCAN": 0.43}, "emitted_light_eV": {"HSE06": 2.14, "DD-r²SCAN": 2.67, "HISS": 2.82, "r²SCAN": 1.45}, "its_width_at_0_K_eV": {"HSE06": 0.71, "DD-r²SCAN": 0.73, "HISS": 0.74, "r²SCAN": 0.7}, "absorbed_light_that_frees_the_carrier_eV": {"DD-r²SCAN": 6.74}, "doubts_on_the_cross_section": "The coupling along the line is very weak, as it is where symmetry forbids it, so other vibrations, or a band just past the edge, may carry the capture. An attractive centre often captures much faster through its hydrogen-like states.", "direct_multiphonon_cross_section_at_300_K_cm²": {"HSE06": 2.2e-23, "DD-r²SCAN": "under 1e-24", "HISS": "under 1e-24", "r²SCAN": 2.7e-20}, "in_HSE06": {"coupling_eV_per_u½Å": 0.0022, "coupling_taken_at": "P_Si–Ti_Si(-1)", "Sommerfeld_factor_at_300_K": 21.0, "coefficient_at_300_K_cm³_per_s": 2.6e-16, "cross_section_cm²": {"150 K": 9.2e-24, "450 K": 9.3e-23}, "its_activation_energy_near_300_K_eV": 0.07}}, "agreement_between_methods": {"the_level_lies": {"in the gap's upper half": "HSE06, DD-r²SCAN, HISS and r²SCAN"}, "the_lower_barrier_on_the_curves_is": {"the electron's": "HSE06, DD-r²SCAN, HISS and r²SCAN"}, "the_electron's_capture_is": {"not inverted": "HSE06, HISS and r²SCAN", "inverted": "DD-r²SCAN"}, "the_hole's_capture_is": {"inverted": "HSE06, DD-r²SCAN, HISS and r²SCAN"}, "range_of_λ_among_the_hybrids_as_percent_of_its_mean": 8}, "atoms_in_HSE06": {"orbital_that_takes_the_carrier": "By Löwdin's projections at x = 0.5 and one k-point, which can make like atoms differ, it has 55% on Ti1 (mostly d) and 13% on P1 (mostly p), and 1% on the half of the atoms that is furthest from the defect.", "bonds_and_near_distances_that_change_most_Å_from_0_to_-1": ["P1–Ti1 3.047 → 2.497", "N3–P1 1.669 → 1.994", "N8–Ti1 2.916 → 2.783", "N7–Ti1 1.951 → 2.018", "N1–Ti1 1.987 → 1.925", "N3–Si1 1.764 → 1.713"], "columns": "atom | place at x = 0, in Å from the defect's middle | move to x = 1, in Å | moments at x = 0 and 1, in μB | Bader charges likewise", "nearest_atoms": ["P1 | 1.06 0.79 0.76 | -0.12 -0.20 -0.34 | 0.02 0.00 | 3.60 2.63", "Ti1 | -1.06 -0.79 -0.76 | 0.21 0.06 0.03 | 0.80 0.00 | 1.90 1.97", "N1 | -0.20 -0.16 0.92 | -0.12 -0.02 0.12 | 0.03 0.00 | -2.23 -2.17", "N2 | 2.40 -0.20 0.70 | 0.00 -0.04 -0.02 | 0.00 0.00 | -2.32 -2.31", "N3 | 1.09 1.74 2.12 | -0.04 -0.04 -0.06 | 0.00 0.00 | -2.31 -2.21", "N4 | 1.01 1.68 -0.66 | 0.05 0.14 -0.08 | 0.01 0.00 | -2.31 -2.31", "N5 | -1.40 -2.67 -0.75 | 0.03 0.08 0.01 | 0.01 0.00 | -2.21 -2.21", "N6 | -0.27 -0.20 -2.42 | -0.02 0.01 -0.05 | 0.02 0.00 | -2.24 -2.23", "N7 | -2.83 0.05 -0.75 | 0.10 -0.03 0.01 | 0.02 0.00 | -2.24 -2.23", "N8 | 1.35 -2.43 -0.75 | 0.00 -0.01 0.00 | 0.00 0.00 | -2.39 -2.38", "Si1 | 0.84 3.49 2.15 | -0.01 -0.09 -0.02 | 0.00 0.00 | 3.19 3.18"]}, "curves_in_HSE06": {"columns": "x | Q in u½Å | the cell's energy in eV above its own minimum, of P_Si–Ti_Si(0) | of P_Si–Ti_Si(-1). Brackets mark a point that the curve leaves out, as one charge's electrons are changing their state there or before it, and a dash one that wasn't obtained.", "points": ["-0.75 | -2.56 | 2.627 | 4.094", "-0.57 | -1.94 | 1.422 | 2.906", "-0.39 | -1.32 | 0.619 | 2.081", "-0.22 | -0.74 | 0.184 | 1.581", "0.00 | 0.00 | 0.000 | 1.197", "0.25 | 0.85 | 0.202 | 0.845", "0.50 | 1.71 | 0.687 | 0.474", "0.75 | 2.56 | 1.314 | 0.149", "1.00 | 3.42 | 2.156 | 0.000", "1.26 | 4.29 | 3.432 | 0.233", "1.40 | 4.79 | 4.383 | 0.627", "1.58 | 5.39 | (5.678) | 1.429", "1.75 | 5.97 | – | 2.629"]}, "host_crystal": {"primitive_cell_Å": ["0.0000 0.0000 -2.9061", "3.8027 -6.5865 0.0000", "-7.6055 0.0000 0.0000"], "supercell_matrix": [[0, 2, 1], [0, 1, -1], [-4, -1, 0]], "nearest_image_Å": 13.2, "means_over_directions_in_r²SCAN": {"optical_permittivity": 4.02, "static_permittivity": 7.75, "mean_longitudinal_optical_phonon_meV": 130}, "masses_of_one_band_and_valley_in_HSE06": {"electron": {"density_of_states": 0.71, "harmonic_mean": 0.47}, "hole": {"density_of_states": 1.0, "harmonic_mean": 0.96}}}, "notes_on_the_results": {"notes_with_values_in_HSE06_unless_they_name_another_method": ["This P_Si–Ti_Si(0) lies 0.12 eV above the lowest that was found at that charge, and so is metastable. The level between the two charges' lowest states is at 4.63 eV from the valence band's edge.", "P_Si–Ti_Si(-1) is never the lowest charge (a negative U), by at least 0.26 eV: 0 and -2 are equal at 4.37 eV from the valence band's edge.", "In the search for starts P_Si–Ti_Si(-1) had another spin within 0.1 eV, so its spin is undecided.", "At the other charge's structure P_Si–Ti_Si(-1) has a lower electronic state than the one whose values are given: by 0.53 eV in HSE06 (net spin 2 μB), 0.79 eV in DD-r²SCAN (net spin 2 μB), 0.71 eV in HISS (net spin 2 μB) and 0.43 eV in r²SCAN (net spin 2 μB)."]}, "run_times": ["HSE06 relaxation and search for lower electronic states in our DFT code, 4 runs (168 atoms): 27 to 38 s each on one H100.", "HSE06 in our DFT code: both charges' relaxations, the points of both curves, and the searches for lower electronic states (168 atoms): 219 s on one H100.", "HSE06 relaxation of the perfect supercell, and band edges in the primitive cell, in our DFT code (168 atoms): 27 s on one H200.", "HSE06 electron–phonon couplings with the band edges in our DFT code (168 atoms): 49 s on one H100.", "DD-r²SCAN in our DFT code: both charges' relaxations, the points of both curves, and the searches for lower electronic states (168 atoms): 247 s on one H100.", "DD-r²SCAN relaxation of the perfect supercell, and band edges in the primitive cell, in our DFT code (168 atoms): 17 s on one H200.", "HISS in our DFT code: both charges' relaxations, the points of both curves, and the searches for lower electronic states (168 atoms): 315 s on one H100.", "HISS relaxation of the perfect supercell, and band edges in the primitive cell, in our DFT code (168 atoms): 37 s on one H200.", "r²SCAN in our DFT code: both charges' relaxations, the points of both curves, and the searches for lower electronic states (168 atoms): 670 s on 32 vCPUs (AMD EPYC 9755).", "r²SCAN relaxation of the perfect supercell, and band edges in the primitive cell, in our DFT code (168 atoms): 12 s on 32 vCPUs (AMD EPYC)."]}